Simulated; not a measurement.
{"formula": "VMnCoPt", "space_group": "Pmmm", "property": "magnetic ground state among collinear orders", "method": {"name": "r²SCAN", "program": "dft", "known_error": "On metals of V to Ni other than oxides and halides in our tests, it told rightly whether a magnet has a net moment or is an antiferromagnet in 82 of 96, made strong magnets' net moments 14% too large on average, and gave moments to 13 of 22 that have no magnetic order. Its competing phases and elements may have used any of our builds. Put on one zero, their energies agreed within 0.13 meV per atom in nine of ten, but about one magnetic run in fifty ended in another state."}, "notes": ["The moments are spins alone, and a site's is that within a sphere whose radius is about 0.4 of its atom's shortest bond.", "The values with spin–orbit coupling rest on a further run, with no atom moved and the spins started along c. All the others leave it out.", "Moments that are too large can reverse the polarisation's sign, as they do in iron.", "r²SCAN puts the magnetic metals Cr, Fe and Co too low in energy beside many of their compounds, so one that has been made can seem unstable, most of all where that element is among its competing phases.", "In our tests r²SCAN made most magnetic metals' net moments too large, a few by over half. A weak moment can be several times too large, and even a large one may not be real."], "caution": "Some of these results are doubtful; see the notes after them.", "values": {"magnetic_order": "ferrimagnetic", "kind_of_order_is_decided_in_this_method": true, "net_moment_μB_per_formula_unit": 2.81, "magnetisation_T": 0.61, "site_moments_μB": {"V": -1.88, "Mn": 3.45, "Co": 1.55, "Pt": 0.05}, "spin_polarisation_at_fermi_level_percent": -79, "with_spin_orbit": {"sizes_of_spin_moments_μB": {"V": 1.86, "Mn": 3.44, "Co": 1.55}, "net_spin_moment_μB_per_formula_unit": 2.81}, "without_it_on_the_same_k_points": {"sizes_of_spin_moments_μB": {"V": 1.87, "Mn": 3.45, "Co": 1.55}, "net_spin_moment_μB_per_formula_unit": 2.81}, "list_of_orders": [{"order": "the ground state's order (spins opposed in all of the Co–V pairs at 2.63 Å, none of the Co–Mn pairs at 2.66 Å and all of the Mn–V pairs at 2.70 Å)", "energy_meV_per_magnetic_atom": 0}, {"order": "Mn opposed to V and Co (spins opposed in none of the Co–V pairs at 2.63 Å, all of the Co–Mn pairs at 2.66 Å and all of the Mn–V pairs at 2.70 Å) (1.4 μB on V)", "energy_meV_per_magnetic_atom": 131}, {"order": "spins opposed in half of the Co–V pairs at 2.63 Å, none of the Co–Mn pairs at 2.66 Å and half of the Mn–V pairs at 2.70 Å", "energy_meV_per_magnetic_atom": 172}]}, "structure": {"cell": {"a": 3.785, "b": 3.859, "c": 3.658}, "sites": [["V", "1a", 0, 0, 0], ["Mn", "1f", 0.5, 0.5, 0], ["Co", "1d", 0.5, 0, 0.5], ["Pt", "1g", 0, 0.5, 0.5]], "relaxed_in": "r²SCAN", "starting_structure": "a calculated one from the Alexandria database"}, "ground_state": {"method": "r²SCAN", "program": "dft", "energy_above_hull_meV_per_atom": 56}, "notes_on_the_results": {"notes": ["By their coarse meshes of k-points, the list's energies can be several meV off.", "The polarisation is averaged over about 0.1 eV, and is negative since it favours the minority spin.", "Spins are opposed in all of the Co–V pairs at 2.63 Å and in none of the Co–Mn pairs at 2.66 Å.", "This is the lowest state found from 14 collinear starts. The list's distances and energies, per V or Mn or Co atom, are from rougher runs with fewer k-points, on the structure relaxed from parallel spins. Some spins of a parallel start turned over by themselves, so there is no relaxed parallel state to compare with. The list leaves out further states, from +174 up."]}}